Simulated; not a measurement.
{"formula": "IrPd2Pt6", "space_group": "C2/m", "property": "Bader charges", "method": {"name": "r²SCAN, with Bader's analysis of the density", "program": "our DFT code", "known_error": "In our tests on over 100 crystals, our DFT code's and VASP's mean charges of an element differed by 0.01 e in the median, and by about 0.3 e at most, in perchlorates, where our DFT code's match a calculation with all the electrons."}, "notes": ["A Bader charge is not an oxidation state: in a salt it's usually smaller, and in an alloy it also counts how the atoms share the space.", "Our own script averages the atoms' charges, and gives any maximum of the density on a bond between two like atoms of a non-metal or metalloid to those atoms.", "Electrons between the atoms, as in an electride, count as an atom's unless the density has a maximum there.", "The values leave out spin–orbit coupling."], "caution": "The crystal's structure or ground state is in some doubt; see the notes after the results.", "structure": {"cell": {"a": 14.382, "b": 2.77, "c": 8.333, "beta": 125.18}, "sites": [["Ir", "2a", 0, 0, 0], ["Pd", "4i", 0.3341, 0, 0.9997], ["Pt", "4i", 0.0014, 0, 0.6698], ["Pt", "4i", 0.3331, 0, 0.3323], ["Pt", "4i", 0.336, 0, 0.6727]], "relaxed_in": "r²SCAN", "starting_structure": "a calculated one from the Alexandria database"}, "values": {"mean_charges_e": {"Ir": 0.1, "Pd": 0.11, "Pt": -0.05}, "mean_basin_volumes_Å3": {"Ir": 15.2, "Pd": 13.8, "Pt": 15.5}}, "ground_state": {"method": "r²SCAN", "program": "our DFT code", "energy_above_hull_meV_per_atom": 56, "magnetic_order": "ferromagnetic", "kind_of_order_is_decided_in_this_method": false}, "notes_on_the_results": {"notes": ["The remaining notes are on the crystal's structure and ground state.", "The magnetic order is undecided, since the lowest states are too close to rank with confidence. DFT often gives a metal weak moments that the real one lacks, so this one's may not be real.", "The moments vanish in a run with spin–orbit coupling, so the magnetic order that is given may exist only without it."]}, "run_times": {"this_property": ["Our DFT code, r²SCAN single point with Bader charges (9 atoms, 648 k-points, spin-polarised): 76 s on 16 vCPUs (AMD EPYC)."]}}